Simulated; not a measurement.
{"formula": "SiO2", "space_group": "C2/c", "property": "spin–orbit splittings at the band edges", "method": {"name": "r²SCAN with spin–orbit coupling", "program": "dft", "known_error": "In our tests on 11 semiconductors with no atom heavier than tellurium, r²SCAN's split-off energies were typically 5% under the measured ones (in Carrier and Wei, arXiv:cond-mat/0403409), while its gaps are usually too narrow, and its spin splittings have had only one test against measurement (Sakano et al., arXiv:1205.3005)."}, "notes": ["The bands, and so the gap, were made self-consistent with spin–orbit coupling, with no atom moved.", "The crystal has an inversion, which with time reversal keeps every level twofold, so no band's spins are split.", "Coordinates of k are in the reciprocal axes of the conventional cell.", "The remaining notes are on the crystal's structure and ground state.", "The gap in r²SCAN is typically 20 to 30% too narrow, by our tests."], "caution": "The crystal's structure or ground state is in some doubt; see the notes after the results.", "values": {"r²SCAN_gap_without_the_coupling_eV": 6.4, "r²SCAN_gap_with_the_coupling_eV": 6.4, "valence_top_at": "zone-boundary point k = (1, 0, 0)", "conduction_bottom_at": "Γ", "valence_spin_splitting_meV": 0, "valence_spin_splitting_coefficient_α_eV_Å": 0, "conduction_spin_splitting_meV": 0, "conduction_spin_splitting_coefficient_α_eV_Å": 0}, "measured": ["Measured on SiO2 (hexagonal, P3121): band gap 8.9 eV (direct).", "Measured on SiO2 (α-quartz, P3121): band gap 8.9 eV.", "Measured on SiO2 (amorphous, fused silica): band gap 9.0 eV (298 K)."], "structure": {"cell": {"a": 13.871, "b": 4.958, "c": 17.311, "beta": 106.3}, "sites": [["Si", "8f", 0.0203, 0.086, 0.0922], ["Si", "8f", 0.0572, 0.4323, 0.8391], ["Si", "8f", 0.2407, 0.2089, 0.1956], ["O", "4a", 0, 0, 0], ["O", "4e", 0, 0.4567, 0.25], ["O", "8f", 0.0005, 0.1658, 0.6446], ["O", "8f", 0.0537, 0.3337, 0.4031], ["O", "8f", 0.1351, 0.1811, 0.1277], ["O", "8f", 0.1724, 0.3631, 0.846], ["O", "8f", 0.2456, 0.0155, 0.2717]], "relaxed_in": "r²SCAN", "starting_structure": "a calculated one from the Materials Project"}, "ground_state": {"method": "r²SCAN", "program": "dft", "energy_above_hull_meV_per_atom": 12, "magnetic_order": "none"}, "notes_on_the_results": {"notes": ["Without the coupling, neither edge is a threefold level that lies clear of the other bands, so no split-off energy is given.", "The remaining notes are on the crystal's structure and ground state.", "The crystal's relaxation began in space group P2_1/c with 72 atoms in the primitive cell, and ended within 0.03 Å of the higher symmetry of space group C2/c.", "The crystal lies 12 meV per atom above another structure of this formula, a measured one (COD 9005017) in space group P3_221."]}, "run_times": {"this_property": ["r²SCAN+SOC single point with band energies (36 atoms, 25 k-points, with a search for the band edges over many further k-points): 24 s on 16 vCPUs (AMD EPYC)."]}}